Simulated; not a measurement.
{"formula": "KV2Br8", "space_group": "C2/m", "property": "Bader charges", "method": {"name": "r²SCAN+U+rVV10 (U = 1 eV on V), with Bader's analysis of the density", "program": "our DFT code", "known_error": "In our tests on over 100 crystals, our DFT code's and VASP's mean charges of an element differed by 0.01 e in the median, and by about 0.3 e at most, in perchlorates, where our DFT code's match a calculation with all the electrons."}, "notes": ["A Bader charge is not an oxidation state: in a salt it's usually smaller, and in an alloy it also counts how the atoms share the space.", "Our own script averages the atoms' charges, and gives any maximum of the density on a bond between two like atoms of a non-metal or metalloid to those atoms.", "Electrons between the atoms, as in an electride, count as an atom's unless the density has a maximum there.", "The remaining notes are on the crystal's structure and ground state.", "r²SCAN+U+rVV10 can choose the wrong magnetic order, or give one to a crystal that really has none."], "caution": "The crystal's structure or ground state is in some doubt; see the notes after the results.", "structure": {"cell": {"a": 13.236, "b": 7.452, "c": 8.162, "beta": 106.41}, "sites": [["K", "2a", 0, 0, 0], ["V", "4i", 0.2036, 0, 0.6884], ["Br", "4i", 0.1577, 0, 0.3907], ["Br", "4i", 0.3857, 0, 0.8047], ["Br", "8j", 0.1319, 0.2515, 0.7849]], "relaxed_in": "r²SCAN+U+rVV10 (U = 1 eV on V)", "starting_structure": "a calculated one from the Alexandria database"}, "values": {"mean_charges_e": {"K": 0.87, "V": 1.63, "Br": -0.52}, "mean_basin_volumes_Å3": {"K": 23.2, "V": 11.3, "Br": 40.9}}, "ground_state": {"method": "r²SCAN+U+rVV10", "program": "our DFT code", "energy_above_hull_meV_per_atom": 110, "magnetic_order": "ferromagnetic"}, "notes_on_the_results": {"notes": ["The basins leave out 4% of the cell, where the density is under 0.001 electrons per bohr³.", "The remaining notes are on the crystal's structure and ground state.", "The crystal's relaxation moved far from the starting structure.", "The ground state's Fermi level lies about 0.2 eV below a gap of about 1.2 eV, with 1 hole between them for every 11 atoms.", "The crystal comes out as a metal with its U, which suits insulators: a U favours moments, and an order of charges or orbitals that would open a gap can be missed."]}, "run_times": {"this_property": ["Our DFT code, r²SCAN+U+rVV10 single point with Bader charges (11 atoms, 240 k-points, spin-polarised): 1.8 min on 16 vCPUs (Intel Xeon)."]}}